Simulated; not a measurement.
{"series": "on 4H-SiC(0001), with one H on each top Si atom: TiL₄ binds at Si–H and loses L as HL", "what_changes": "the ligand L", "about": "These values are gathered from the members' own records, and the series may have further members that aren't given here. A pair of members is compared in the methods that have both. The methods disagree on it if two put it in opposite orders, each by more than any stated margin, and it's otherwise too close to tell if one is within that margin. Signs are counted likewise. A percentage is null where the mean size is within the margin. Agreement between methods doesn't show that they're right.", "quantities": [{"quantity": "the barrier from the lowest earlier minimum on the surface to the saddle, in eV", "methods_and_checks": ["Plane-wave PAW DFT on slabs in VASP 6.6.1, with no zero-point terms. A learned potential proposed the structures, r²SCAN+rVV10 converged them, and any other method is a single point on those. This sort of step hasn't been checked against measurements. Where 17 of our saddles' energies from the gas were set against experiments, mostly for small molecules on silicon and metals, r²SCAN+rVV10 was off by 0.38 eV on average (70% of their mean size), and too low in 16. On the same structures the error was 0.30 eV (55%) in rev-vdW-DF2, 0.28 eV (51%) in RPBE. These checks, and any counts of repeated searches, are from calculations in our DFT code, another code. On our DFT code's structures for 81 cases, VASP's barriers and energies differed from that code's by a mean 0.016 eV in r²SCAN+rVV10 (1.4% of their mean size), by 0.009 eV or less in HSE06-D3(BJ) and RPBE (under 1%), and by 0.031 eV in rev-vdW-DF2 (3%). In the 38 quickest of 64 cases that were repeated whole, r²SCAN+rVV10's values differed by a median 0.013 eV (1%). But three of those searches ended with another path or site, and had values up to fourfold, or 1.5 eV, apart. RPBE has no dispersion term, so can put a state that dispersion binds, as it does a large adsorbed molecule, far too high. The methods' agreement is therefore also counted without it. A value “on a cluster” is a hybrid's on the slab, corrected to the named method on a cluster that is cut from it, and so isn't independent of that hybrid's."], "members": [{"member": "Cl", "note": "Its own record lists a doubt.", "r²SCAN+rVV10": 3.43, "HSE06-D3(BJ)": 3.29, "rev-vdW-DF2": 3.26, "RPBE": 3.69}, {"member": "NMe₂", "note": "Its own record lists a doubt. Its saddle is very loose, or another motion's.", "r²SCAN+rVV10": 1.91, "HSE06-D3(BJ)": 1.87, "rev-vdW-DF2": 1.88, "RPBE": 2.83, "ωB97M-V on a cluster": 2.03}], "agreement": {"margin": 0.03, "all methods but RPBE and ωB97M-V on a cluster": {"on_each_member's_sign": {"agree": 2, "disagree": 0}, "on_each_pair's_order": {"agree": 1, "disagree": 0}}, "all methods": {"on_each_member's_sign": {"agree": 2, "disagree": 0}, "on_each_pair's_order": {"agree": 1, "disagree": 0}}, "HSE06-D3(BJ) against r²SCAN+rVV10": {"on_each_member's_sign": {"agree": 2, "disagree": 0}, "on_each_pair's_order": {"agree": 1, "disagree": 0}, "mean_difference": -0.09, "mean_absolute_difference_as_percent_of_the_mean_size": 3.4, "mean_absolute_difference_in_changes_between_members_as_percent_of_their_mean_size": 6.6}, "rev-vdW-DF2 against r²SCAN+rVV10": {"on_each_member's_sign": {"agree": 2, "disagree": 0}, "on_each_pair's_order": {"agree": 1, "disagree": 0}, "mean_difference": -0.1, "mean_absolute_difference_as_percent_of_the_mean_size": 3.7, "mean_absolute_difference_in_changes_between_members_as_percent_of_their_mean_size": 9.2}, "RPBE against r²SCAN+rVV10": {"on_each_member's_sign": {"agree": 2, "disagree": 0}, "on_each_pair's_order": {"agree": 1, "disagree": 0}, "mean_difference": 0.59, "mean_absolute_difference_as_percent_of_the_mean_size": 22.1, "mean_absolute_difference_in_changes_between_members_as_percent_of_their_mean_size": 43.4}}}, {"quantity": "the largest rise on the whole way from the reactants to the products, any desorption included, in eV", "methods_and_checks": ["Plane-wave PAW DFT on slabs in VASP 6.6.1, with no zero-point terms. A learned potential proposed the structures, r²SCAN+rVV10 converged them, and any other method is a single point on those. This sort of step hasn't been checked against measurements. Where 17 of our saddles' energies from the gas were set against experiments, mostly for small molecules on silicon and metals, r²SCAN+rVV10 was off by 0.38 eV on average (70% of their mean size), and too low in 16. On the same structures the error was 0.30 eV (55%) in rev-vdW-DF2, 0.28 eV (51%) in RPBE. These checks, and any counts of repeated searches, are from calculations in our DFT code, another code. On our DFT code's structures for 81 cases, VASP's barriers and energies differed from that code's by a mean 0.016 eV in r²SCAN+rVV10 (1.4% of their mean size), by 0.009 eV or less in HSE06-D3(BJ) and RPBE (under 1%), and by 0.031 eV in rev-vdW-DF2 (3%). In the 38 quickest of 64 cases that were repeated whole, r²SCAN+rVV10's values differed by a median 0.013 eV (1%). But three of those searches ended with another path or site, and had values up to fourfold, or 1.5 eV, apart. RPBE has no dispersion term, so can put a state that dispersion binds, as it does a large adsorbed molecule, far too high. The methods' agreement is therefore also counted without it. A value “on a cluster” is a hybrid's on the slab, corrected to the named method on a cluster that is cut from it, and so isn't independent of that hybrid's."], "members": [{"member": "Cl", "note": "Its own record lists a doubt.", "r²SCAN+rVV10": 3.43, "HSE06-D3(BJ)": 3.29, "rev-vdW-DF2": 3.26, "RPBE": 3.81}, {"member": "NMe₂", "note": "Its own record lists a doubt. Its saddle is very loose, or another motion's.", "r²SCAN+rVV10": 1.91, "HSE06-D3(BJ)": 1.87, "rev-vdW-DF2": 1.88, "RPBE": 3.12, "ωB97M-V on a cluster": 2.03}], "agreement": {"margin": 0.03, "all methods but RPBE and ωB97M-V on a cluster": {"on_each_member's_sign": {"agree": 2, "disagree": 0}, "on_each_pair's_order": {"agree": 1, "disagree": 0}}, "all methods": {"on_each_member's_sign": {"agree": 2, "disagree": 0}, "on_each_pair's_order": {"agree": 1, "disagree": 0}}, "HSE06-D3(BJ) against r²SCAN+rVV10": {"on_each_member's_sign": {"agree": 2, "disagree": 0}, "on_each_pair's_order": {"agree": 1, "disagree": 0}, "mean_difference": -0.09, "mean_absolute_difference_as_percent_of_the_mean_size": 3.4, "mean_absolute_difference_in_changes_between_members_as_percent_of_their_mean_size": 6.6}, "rev-vdW-DF2 against r²SCAN+rVV10": {"on_each_member's_sign": {"agree": 2, "disagree": 0}, "on_each_pair's_order": {"agree": 1, "disagree": 0}, "mean_difference": -0.1, "mean_absolute_difference_as_percent_of_the_mean_size": 3.7, "mean_absolute_difference_in_changes_between_members_as_percent_of_their_mean_size": 9.2}, "RPBE against r²SCAN+rVV10": {"on_each_member's_sign": {"agree": 2, "disagree": 0}, "on_each_pair's_order": {"agree": 1, "disagree": 0}, "mean_difference": 0.795, "mean_absolute_difference_as_percent_of_the_mean_size": 29.8, "mean_absolute_difference_in_changes_between_members_as_percent_of_their_mean_size": 54.6}}}, {"quantity": "the saddle's energy from the gas, in eV", "methods_and_checks": ["Plane-wave PAW DFT on slabs in VASP 6.6.1, with no zero-point terms. A learned potential proposed the structures, r²SCAN+rVV10 converged them, and any other method is a single point on those. This sort of step hasn't been checked against measurements. Where 17 of our saddles' energies from the gas were set against experiments, mostly for small molecules on silicon and metals, r²SCAN+rVV10 was off by 0.38 eV on average (70% of their mean size), and too low in 16. On the same structures the error was 0.30 eV (55%) in rev-vdW-DF2, 0.28 eV (51%) in RPBE. These checks, and any counts of repeated searches, are from calculations in our DFT code, another code. On our DFT code's structures for 81 cases, VASP's barriers and energies differed from that code's by a mean 0.016 eV in r²SCAN+rVV10 (1.4% of their mean size), by 0.009 eV or less in HSE06-D3(BJ) and RPBE (under 1%), and by 0.031 eV in rev-vdW-DF2 (3%). In the 38 quickest of 64 cases that were repeated whole, r²SCAN+rVV10's values differed by a median 0.013 eV (1%). But three of those searches ended with another path or site, and had values up to fourfold, or 1.5 eV, apart. RPBE has no dispersion term, so can put a state that dispersion binds, as it does a large adsorbed molecule, far too high. The methods' agreement is therefore also counted without it. A value “on a cluster” is a hybrid's on the slab, corrected to the named method on a cluster that is cut from it, and so isn't independent of that hybrid's."], "members": [{"member": "Cl", "note": "Its own record lists a doubt.", "r²SCAN+rVV10": 3.12, "HSE06-D3(BJ)": 2.79, "rev-vdW-DF2": 2.94, "RPBE": 3.81}, {"member": "NMe₂", "note": "Its own record lists a doubt. Its saddle is very loose, or another motion's.", "r²SCAN+rVV10": 1.35, "HSE06-D3(BJ)": 1.1, "rev-vdW-DF2": 1.31, "RPBE": 3.12, "ωB97M-V on a cluster": 1.28}], "agreement": {"margin": 0.03, "all methods but RPBE and ωB97M-V on a cluster": {"on_each_member's_sign": {"agree": 2, "disagree": 0}, "on_each_pair's_order": {"agree": 1, "disagree": 0}}, "all methods": {"on_each_member's_sign": {"agree": 2, "disagree": 0}, "on_each_pair's_order": {"agree": 1, "disagree": 0}}, "HSE06-D3(BJ) against r²SCAN+rVV10": {"on_each_member's_sign": {"agree": 2, "disagree": 0}, "on_each_pair's_order": {"agree": 1, "disagree": 0}, "mean_difference": -0.29, "mean_absolute_difference_as_percent_of_the_mean_size": 13.0, "mean_absolute_difference_in_changes_between_members_as_percent_of_their_mean_size": 4.5}, "rev-vdW-DF2 against r²SCAN+rVV10": {"on_each_member's_sign": {"agree": 2, "disagree": 0}, "on_each_pair's_order": {"agree": 1, "disagree": 0}, "mean_difference": -0.11, "mean_absolute_difference_as_percent_of_the_mean_size": 4.9, "mean_absolute_difference_in_changes_between_members_as_percent_of_their_mean_size": 7.9}, "RPBE against r²SCAN+rVV10": {"on_each_member's_sign": {"agree": 2, "disagree": 0}, "on_each_pair's_order": {"agree": 1, "disagree": 0}, "mean_difference": 1.23, "mean_absolute_difference_as_percent_of_the_mean_size": 55.0, "mean_absolute_difference_in_changes_between_members_as_percent_of_their_mean_size": 61.0}}}, {"quantity": "the adsorption energy, in eV", "methods_and_checks": ["Plane-wave PAW DFT on slabs in VASP 6.6.1, with no zero-point terms. A learned potential proposed the structures, r²SCAN+rVV10 converged them, and any other method is a single point on those. This sort of step hasn't been checked against measurements. Where 17 of our saddles' energies from the gas were set against experiments, mostly for small molecules on silicon and metals, r²SCAN+rVV10 was off by 0.38 eV on average (70% of their mean size), and too low in 16. On the same structures the error was 0.30 eV (55%) in rev-vdW-DF2, 0.28 eV (51%) in RPBE. These checks, and any counts of repeated searches, are from calculations in our DFT code, another code. On our DFT code's structures for 81 cases, VASP's barriers and energies differed from that code's by a mean 0.016 eV in r²SCAN+rVV10 (1.4% of their mean size), by 0.009 eV or less in HSE06-D3(BJ) and RPBE (under 1%), and by 0.031 eV in rev-vdW-DF2 (3%). In the 38 quickest of 64 cases that were repeated whole, r²SCAN+rVV10's values differed by a median 0.013 eV (1%). But three of those searches ended with another path or site, and had values up to fourfold, or 1.5 eV, apart. RPBE has no dispersion term, so can put a state that dispersion binds, as it does a large adsorbed molecule, far too high. The methods' agreement is therefore also counted without it. A value “on a cluster” is a hybrid's on the slab, corrected to the named method on a cluster that is cut from it, and so isn't independent of that hybrid's."], "members": [{"member": "Cl", "note": "Its own record lists a doubt.", "r²SCAN+rVV10": -0.31, "CCSD(T) on a cluster": -0.46, "HSE06-D3(BJ)": -0.5, "rev-vdW-DF2": -0.32, "RPBE": 0.12, "ωB97M-V on a cluster": -0.47}, {"member": "NMe₂", "note": "Its own record lists a doubt.", "r²SCAN+rVV10": -0.56, "HSE06-D3(BJ)": -0.77, "rev-vdW-DF2": -0.57, "RPBE": 0.29, "ωB97M-V on a cluster": -0.75}], "agreement": {"margin": 0.03, "all methods but CCSD(T) on a cluster and RPBE and ωB97M-V on a cluster": {"on_each_member's_sign": {"agree": 2, "disagree": 0}, "on_each_pair's_order": {"agree": 1, "disagree": 0}}, "all methods": {"on_each_member's_sign": {"agree": 0, "disagree": 2}, "on_each_pair's_order": {"agree": 0, "disagree": 1}}, "HSE06-D3(BJ) against r²SCAN+rVV10": {"on_each_member's_sign": {"agree": 2, "disagree": 0}, "on_each_pair's_order": {"agree": 1, "disagree": 0}, "mean_difference": -0.2, "mean_absolute_difference_as_percent_of_the_mean_size": 46.0, "mean_absolute_difference_in_changes_between_members_as_percent_of_their_mean_size": 8.0}, "rev-vdW-DF2 against r²SCAN+rVV10": {"on_each_member's_sign": {"agree": 2, "disagree": 0}, "on_each_pair's_order": {"agree": 1, "disagree": 0}, "mean_difference": -0.01, "mean_absolute_difference_as_percent_of_the_mean_size": 2.3, "mean_absolute_difference_in_changes_between_members_as_percent_of_their_mean_size": 0.0}, "RPBE against r²SCAN+rVV10": {"on_each_member's_sign": {"agree": 0, "disagree": 2}, "on_each_pair's_order": {"agree": 0, "disagree": 1}, "mean_difference": 0.64, "mean_absolute_difference_as_percent_of_the_mean_size": 147.1, "mean_absolute_difference_in_changes_between_members_as_percent_of_their_mean_size": 168.0}, "ωB97M-V on a cluster against r²SCAN+rVV10": {"on_each_member's_sign": {"agree": 2, "disagree": 0}, "on_each_pair's_order": {"agree": 1, "disagree": 0}, "mean_difference": -0.175, "mean_absolute_difference_as_percent_of_the_mean_size": 40.2, "mean_absolute_difference_in_changes_between_members_as_percent_of_their_mean_size": 12.0}}}, {"quantity": "the reaction energy, in eV", "methods_and_checks": ["Plane-wave PAW DFT on slabs in VASP 6.6.1, with no zero-point terms. A learned potential proposed the structures, r²SCAN+rVV10 converged them, and any other method is a single point on those. This sort of step hasn't been checked against measurements. Where 17 of our saddles' energies from the gas were set against experiments, mostly for small molecules on silicon and metals, r²SCAN+rVV10 was off by 0.38 eV on average (70% of their mean size), and too low in 16. On the same structures the error was 0.30 eV (55%) in rev-vdW-DF2, 0.28 eV (51%) in RPBE. These checks, and any counts of repeated searches, are from calculations in our DFT code, another code. On our DFT code's structures for 81 cases, VASP's barriers and energies differed from that code's by a mean 0.016 eV in r²SCAN+rVV10 (1.4% of their mean size), by 0.009 eV or less in HSE06-D3(BJ) and RPBE (under 1%), and by 0.031 eV in rev-vdW-DF2 (3%). In the 38 quickest of 64 cases that were repeated whole, r²SCAN+rVV10's values differed by a median 0.013 eV (1%). But three of those searches ended with another path or site, and had values up to fourfold, or 1.5 eV, apart. RPBE has no dispersion term, so can put a state that dispersion binds, as it does a large adsorbed molecule, far too high. The methods' agreement is therefore also counted without it. A value “on a cluster” is a hybrid's on the slab, corrected to the named method on a cluster that is cut from it, and so isn't independent of that hybrid's."], "members": [{"member": "Cl", "note": "Its own record lists a doubt.", "r²SCAN+rVV10": 2.05, "CCSD(T) on a cluster": 1.65, "HSE06-D3(BJ)": 1.57, "rev-vdW-DF2": 1.94, "RPBE": 2.47, "ωB97M-V on a cluster": 1.64}, {"member": "NMe₂", "note": "Its own record lists a doubt.", "r²SCAN+rVV10": 0.65, "HSE06-D3(BJ)": 0.25, "rev-vdW-DF2": 0.59, "RPBE": 1.63, "ωB97M-V on a cluster": 0.4}], "agreement": {"margin": 0.03, "all methods but CCSD(T) on a cluster and RPBE and ωB97M-V on a cluster": {"on_each_member's_sign": {"agree": 2, "disagree": 0}, "on_each_pair's_order": {"agree": 1, "disagree": 0}}, "all methods": {"on_each_member's_sign": {"agree": 2, "disagree": 0}, "on_each_pair's_order": {"agree": 1, "disagree": 0}}, "HSE06-D3(BJ) against r²SCAN+rVV10": {"on_each_member's_sign": {"agree": 2, "disagree": 0}, "on_each_pair's_order": {"agree": 1, "disagree": 0}, "mean_difference": -0.44, "mean_absolute_difference_as_percent_of_the_mean_size": 32.6, "mean_absolute_difference_in_changes_between_members_as_percent_of_their_mean_size": 5.7}, "rev-vdW-DF2 against r²SCAN+rVV10": {"on_each_member's_sign": {"agree": 2, "disagree": 0}, "on_each_pair's_order": {"agree": 1, "disagree": 0}, "mean_difference": -0.085, "mean_absolute_difference_as_percent_of_the_mean_size": 6.3, "mean_absolute_difference_in_changes_between_members_as_percent_of_their_mean_size": 3.6}, "RPBE against r²SCAN+rVV10": {"on_each_member's_sign": {"agree": 2, "disagree": 0}, "on_each_pair's_order": {"agree": 1, "disagree": 0}, "mean_difference": 0.7, "mean_absolute_difference_as_percent_of_the_mean_size": 51.9, "mean_absolute_difference_in_changes_between_members_as_percent_of_their_mean_size": 40.0}, "ωB97M-V on a cluster against r²SCAN+rVV10": {"on_each_member's_sign": {"agree": 2, "disagree": 0}, "on_each_pair's_order": {"agree": 1, "disagree": 0}, "mean_difference": -0.33, "mean_absolute_difference_as_percent_of_the_mean_size": 24.4, "mean_absolute_difference_in_changes_between_members_as_percent_of_their_mean_size": 11.4}}}]}